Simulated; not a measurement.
{"material": "amorphous Si₉₄Zr₆ oxynitride with 91% N", "family": "silicate glasses and oxynitrides", "design": {"base": "Si", "second": "Zr", "second_percent": 6, "third": null, "third_percent": 0, "fourth": null, "fourth_percent": 0, "nitrogen": 91}, "nominal_atomic_percent": {"N": 52.68, "O": 5.21, "Si": 39.59, "Zr": 2.53}, "method": "One cell of this glass, which learned potentials quenched from the melt and DFT then relaxed. One cell's values scatter about the glass's. Springs kept the hot anions from pairing. So fast a quench leaves more disorder than a real glass has, and the composition may really crystallise or unmix. VASP then calculated the cells in r²SCAN+rVV10 at one k-point, without spin. A cell counts as relaxed if no force is over 0.15 eV/Å. A learned potential proposes how the ions follow a strain or a field, and directions in which it slides are pinned. That can leave one cell's modulus a fifth too high. The moduli are Voigt's averages, an upper bound. Neighbours are counted within 1.32 times the cation's usual distance to its three nearest anions, and their means are over the cations. The mean bond length averages each kind of bond's median. The formation energy is from the elements' crystals and molecules, whose runs had their own cutoff and k-meshes, with no correction. The electrons' responses are plain r²SCAN's. The spectrum is of independent electrons on a finer mesh, with the empty bands raised by HSE06's shift. Tauc's line is fitted where α is 30,000 to 200,000 per cm, and no gap is given where it ends well below the cells' lowest transitions. The index is at 633 nm, from ε∞ in a finite field, with that spectrum's dispersion.", "check_against_measurements": {"summary": "Against measurements on dense films and bulk glasses of oxides and oxynitrides, this method's mean error, and its root-mean-square error in a change, were: density 1% low and 5% (45 cases); Young's modulus 18% low and 21% (29 cases); index 1% high and 3% (34 cases); dielectric constant κ 3% low and 37% (76 cases); Tauc gap 13% low and 23% (31 cases, and 1 with no value). Over amorphous materials of all sorts, they were 1% high and 2% for 50 bond lengths, and 1% high and 13% for 53 coordination numbers. No formation energy or thermal conductivity was compared.", "properties": {"density": {"bar": "met", "least_change_taken_as_resolved": "12%"}, "Young's modulus": {"bar": "missed, with an error in a change of 21% (23% among films), against a bar of 11% and 64% for predicting no change", "least_change_taken_as_resolved": "26%"}, "refractive index": {"bar": "missed, with an error in a change of 4.1% among films, against a bar of 3.5% and 19% for predicting no change", "least_change_taken_as_resolved": "7%"}, "dielectric constant κ": {"bar": "missed, with an error in a change of 37% (45% among films), against a bar of 15% and 90% for predicting no change", "least_change_taken_as_resolved": "45%"}, "Tauc gap": {"bar": "missed, with an error in a change of 23%, against a bar of 9% and 39% for predicting no change", "least_change_taken_as_resolved": "26%"}, "mean bond length": {"bar": "missed, with an error in a change of 2.7% among films, against a bar of 2% and 22% for predicting no change", "least_change_taken_as_resolved": "4%"}, "mean coordination number": {"bar": "missed, with an error in a change of 13% (15% among films), against a bar of 10% and 69% for predicting no change", "least_change_taken_as_resolved": "17%"}}}, "atoms_in_the_cell": {"N": 54, "O": 5, "Si": 41, "Zr": 2}, "density_g_per_cm3": 3.23, "youngs_modulus_gpa": 244.777, "mean_coordination": 4.047, "mean_bond_length_angstrom": 1.755, "formation_energy_ev_per_atom": -1.23, "static_dielectric_constant": 10.062, "refractive_index": 2.08, "tauc_gap_ev": 3.799, "bulk_modulus_gpa": 171.212, "shear_modulus_gpa": 97.001, "electronic_dielectric_constant": 4.184, "hse06_gap_between_levels_at_gamma_ev": 3.122, "failures": [], "structure_from_the_learned_potential": {"cubic_cell_side_angstrom": 10.383, "positions_angstrom": {"N": [[3.506, 4.291, 4.671], [4.565, 0.352, 10.098], [4.102, 3.91, 2.185], [8.281, 9.12, 0.308], [2.839, 8.73, 4.753], [7.179, 6.909, 1.782], [6.17, 5.157, 3.169], [0.187, 7.201, 5.567], [10.366, 1.144, 4.258], [9.112, 9.763, 5.895], [3.955, 1.163, 2.236], [0.543, 4.905, 4.248], [4.001, 2.325, 7.7], [1.743, 2.774, 2.786], [0.672, 8.709, 0.512], [4.908, 5.88, 0.748], [4.709, 5.863, 8.286], [7.43, 10.064, 8.139], [7.509, 1.319, 1.122], [1.909, 4.962, 8.418], [2.203, 5.595, 0.992], [3.228, 8.876, 1.569], [2.85, 2.759, 0.004], [8.504, 2.892, 9.344], [6.582, 4.059, 7.119], [1.544, 0.951, 6.969], [5.973, 9.415, 1.95], [5.353, 6.134, 5.528], [1.233, 8.736, 7.144], [3.156, 7.465, 9.375], [5.815, 2.476, 9.335], [6.649, 1.532, 6.432], [5.902, 8.067, 9.844], [9.84, 0.244, 9.108], [8.648, 5.909, 4.06], [3.361, 1.226, 5.117], [3.8, 9.691, 7.187], [7.347, 4.158, 0.75], [7.572, 0.515, 4.072], [1.434, 3.079, 5.78], [9.253, 1.957, 6.963], [8.219, 3.302, 4.969], [9.887, 6.545, 1.927], [3.503, 6.57, 3.311], [5.627, 2.517, 4.024], [10.378, 0.971, 1.269], [0.081, 4.357, 0.212], [9.23, 7.944, 8.1], [9.152, 9.417, 2.682], [2.665, 6.445, 6.341], [2.112, 10.092, 9.512], [5.098, 10.1, 4.39], [9.219, 5.018, 7.133], [1.003, 7.908, 3.217]], "O": [[9.485, 3.226, 2.703], [0.748, 2.67, 8.796], [7.073, 6.693, 7.428], [8.508, 5.848, 9.546], [6.969, 8.092, 4.166]], "Si": [[10.275, 8.237, 1.952], [4.482, 10.141, 1.353], [7.145, 6.578, 3.513], [1.53, 3.83, 9.691], [8.776, 4.371, 10.189], [10.321, 6.576, 3.855], [2.358, 8.589, 0.059], [3.81, 9.927, 5.484], [4.766, 6.808, 9.744], [1.909, 3.773, 4.194], [7.16, 2.523, 0.075], [9.17, 10.279, 4.194], [4.15, 1.975, 9.484], [6.467, 9.543, 3.605], [9.708, 1.913, 8.687], [0.609, 5.616, 1.159], [9.171, 4.278, 3.923], [3.828, 5.981, 4.971], [1.83, 7.868, 5.833], [8.007, 0.508, 6.799], [3.627, 5.549, 1.828], [8.519, 6.381, 8.036], [2.794, 2.046, 6.48], [3.128, 2.614, 1.727], [2.704, 8.094, 3.106], [5.865, 5.678, 7.02], [0.215, 1.98, 2.669], [0.629, 10.367, 10.355], [9.985, 8.467, 6.664], [4.496, 1.246, 3.864], [8.637, 0.167, 1.328], [0.363, 1.634, 5.903], [6.417, 5.401, 1.45], [4.987, 4.026, 3.634], [7.041, 2.015, 4.763], [5.771, 2.631, 7.601], [6.848, 8.314, 0.899], [2.166, 9.976, 7.802], [3.042, 6.2, 8.11], [8.668, 9.322, 9.054], [8.222, 3.685, 6.66]], "Zr": [[5.412, 9.634, 8.592], [0.816, 5.078, 6.602]]}}, "structure_relaxed_by_dft": {"cubic_cell_side_angstrom": 10.372, "positions_angstrom": {"N": [[3.512, 4.279, 4.67], [4.567, 0.338, 10.087], [4.102, 3.908, 2.184], [8.28, 9.106, 0.312], [2.814, 8.735, 4.751], [7.17, 6.899, 1.784], [6.16, 5.159, 3.176], [0.195, 7.203, 5.56], [10.359, 1.144, 4.244], [9.123, 9.76, 5.894], [3.959, 1.164, 2.23], [0.551, 4.904, 4.233], [3.99, 2.34, 7.687], [1.746, 2.767, 2.775], [0.673, 8.709, 0.511], [4.896, 5.88, 0.758], [4.704, 5.866, 8.277], [7.421, 10.054, 8.129], [7.483, 1.315, 1.124], [1.898, 4.956, 8.399], [2.188, 5.556, 0.984], [3.225, 8.871, 1.579], [2.846, 2.749, 0.003], [8.487, 2.886, 9.323], [6.57, 4.066, 7.105], [1.544, 0.947, 6.954], [5.975, 9.401, 1.949], [5.344, 6.143, 5.523], [1.238, 8.717, 7.166], [3.143, 7.451, 9.379], [5.8, 2.481, 9.324], [6.659, 1.555, 6.434], [5.902, 8.055, 9.833], [9.825, 0.247, 9.096], [8.65, 5.913, 4.058], [3.36, 1.229, 5.11], [3.805, 9.685, 7.184], [7.325, 4.15, 0.741], [7.568, 0.505, 4.082], [1.437, 3.077, 5.764], [9.247, 1.952, 6.948], [8.218, 3.301, 4.966], [9.848, 6.53, 1.9], [3.473, 6.559, 3.318], [5.628, 2.509, 4.017], [10.351, 0.971, 1.265], [0.07, 4.351, 0.193], [9.222, 7.933, 8.097], [9.145, 9.403, 2.682], [2.664, 6.43, 6.34], [2.114, 10.097, 9.508], [5.094, 10.084, 4.389], [9.213, 5.009, 7.135], [0.995, 7.874, 3.184]], "O": [[9.484, 3.228, 2.698], [0.754, 2.655, 8.79], [7.071, 6.692, 7.415], [8.478, 5.842, 9.541], [6.965, 8.078, 4.173]], "Si": [[10.245, 8.216, 1.93], [4.484, 10.13, 1.351], [7.145, 6.568, 3.513], [1.531, 3.828, 9.684], [8.755, 4.365, 10.176], [10.317, 6.567, 3.853], [2.357, 8.593, 0.067], [3.802, 9.921, 5.479], [4.761, 6.8, 9.738], [1.917, 3.769, 4.178], [7.147, 2.516, 0.07], [9.167, 10.261, 4.19], [4.142, 1.963, 9.473], [6.462, 9.526, 3.604], [9.699, 1.911, 8.672], [0.591, 5.606, 1.146], [9.157, 4.275, 3.919], [3.82, 5.972, 4.97], [1.835, 7.862, 5.847], [7.999, 0.506, 6.79], [3.612, 5.545, 1.831], [8.513, 6.371, 8.028], [2.788, 2.051, 6.468], [3.131, 2.612, 1.721], [2.69, 8.093, 3.108], [5.86, 5.682, 7.012], [0.218, 1.978, 2.66], [0.625, 10.362, 10.339], [9.983, 8.459, 6.667], [4.495, 1.241, 3.858], [8.618, 0.169, 1.328], [0.361, 1.624, 5.893], [6.403, 5.394, 1.454], [4.991, 4.017, 3.631], [7.043, 2.014, 4.755], [5.761, 2.638, 7.594], [6.846, 8.302, 0.9], [2.17, 9.972, 7.8], [3.035, 6.191, 8.109], [8.662, 9.312, 9.045], [8.212, 3.672, 6.664]], "Zr": [[5.42, 9.611, 8.582], [0.81, 5.07, 6.575]]}}, "run_times": ["melt and quench on the learned potential PET-MAD-S 1.6 (with VASP's single points, to correct its pressure), 6 runs (100 to 102 atoms): 6,514 to 6,930 s each on 4 vCPUs (AMD EPYC).", "r²SCAN+rVV10 relaxation in VASP, 6 runs (100 to 102 atoms): 202 to 296 s each on 16 vCPUs (AMD EPYC, Intel Xeon).", "r²SCAN response to a field in VASP, 4 runs (100 to 102 atoms): 474 to 1,541 s each on 16 vCPUs (AMD EPYC, Intel Xeon).", "r²SCAN+rVV10 force constants in VASP, 4 runs (100 to 102 atoms): 365 to 477 s each on 16 vCPUs (AMD EPYC).", "r²SCAN+rVV10 elastic constants in VASP, 6 runs (100 to 102 atoms): 622 to 1,457 s each on 16 vCPUs (AMD EPYC, Intel Xeon).", "HSE06 levels in VASP, 4 runs (100 to 102 atoms): 122 to 154 s each on 16 vCPUs (AMD EPYC, Intel Xeon).", "r²SCAN optical spectrum in VASP, 4 runs (100 to 102 atoms): 373 to 548 s each on 16 vCPUs (AMD EPYC, Intel Xeon)."]}